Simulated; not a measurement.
{"formula": "HgZnS2", "space_group": "Pmn2_1", "property": "point defect", "of": {"defect": "Tm on Hg's site"}, "method": {"name": "HSE06 supercell at one k-point, with the atoms held where r²SCAN left them after a search in PBEsol, and corrected for its size, with the 4f electrons of Tm held in the core, as many as Tm³⁺ has", "program": "VASP 6.6.1, with our DFT code for the band gap and the permittivities, and pydefect 0.10.1 for the correction", "known_error": "This sort of defect wasn't checked systematically, but donors' levels deeper than 0.1 eV were 0.3 eV from measured ones on average, and anion vacancies' 0.5 eV; any level at which the 4f shell of Tm gains or loses an electron is missing, and so is any charge that needs one."}, "notes": ["Charges from +1 to −1 were calculated, in a supercell of 48 atoms whose images lie 9.6 Å apart. There, at one mean-value k-point, away from Γ, VASP relaxed eleven defect structures with PBEsol, and then, with r²SCAN, the best at each charge that the defect held. A relaxation stops, often at its first step in the second functional, once it is predicted to gain under 4 meV more in the first or 8 meV in the second, and that gain is counted. One that runs out of steps may have up to 50 meV left. The size correction (after Kumagai and Oba) uses a static permittivity of 12.1 to 14.9 by axis.", "Only the nearest neighbours are listed, so longer bonds may be left out.", "A shallow level's depth isn't the hybrid's own, since the model takes its mass and permittivity from the study in r²SCAN."], "caution": "Some of these results are doubtful; see the notes after them.", "values": {"host_band_gap_eV": 1.49, "stable_charges": [1, 0], "transition_levels": [{"charges": "+1/0", "above_valence_band_eV": 1.48, "below_conduction_band_eV": 0.01, "kind": "shallow donor"}]}, "structure": {"cell": {"a": 3.957, "b": 7.012, "c": 6.495}, "sites": [["Hg", "2a", 0, 0.1002, 0], ["Zn", "2a", 0, 0.4212, 0.4962], ["S", "2a", 0, 0.1066, 0.6062], ["S", "2a", 0, 0.4409, 0.1331]], "relaxed_in": "r²SCAN", "starting_structure": "a calculated one from the Alexandria database"}, "ground_state": {"method": "r²SCAN", "program": "our DFT code", "energy_above_hull_meV_per_atom": 39, "magnetic_order": "none"}, "notes_on_the_results": {"notes": ["VASP then ran HSE06 on two of the defect's structures and on the perfect cell, with the atoms held. Those are the states that were stable in r²SCAN or might become so, and the hybrid hasn't tested any other charge. The valence-band top is the perfect cell's highest level, moved by r²SCAN's step from its k-point to the true top, and the gap of 1.5 eV is HSE06's by our DFT code. These values leave out spin–orbit coupling, which hardly changes the ground state's gap.", "As the Fermi level rises through the gap, the defect's charge goes from +1 to 0. (+1/0) is shallow: no deeper state of its electron was found, and a hydrogen-like model with a calculated band mass of 0.14 free-electron masses binds it by roughly 0.01 eV. No negative state was found to be stable in the gap.", "Counting from the valence-band top, the study from r²SCAN's energies, in the same gap, has (+1/0) shallow, about 0.01 eV from the conduction-band bottom by a hydrogen-like model.", "At a charge of +1, it has 4 S at 2.52 to 2.60 Å, where Hg had 4 S at 2.55 Å.", "In HSE06 some of the charge is in a band at a charge of 0, so that state is left out.", "The 4f electrons of Tm are held in the core, so any band edge, level or trapping that they would bring is left out. At a charge of −1 the extra electrons spread widely from each of the search's usual starting structures that settled in PBEsol, whose conduction band lies too low. So four distorted starting structures were relaxed again at a k-point where that band lies 0.77 eV higher. The lowest structure that kept those electrons localised was relaxed in r²SCAN at the usual k-point, and kept them there too.", "These further numbers aren't settled. A state at a charge of 0 isn't counted, since some of the charge is in a band. If it is counted, then by HSE06's own states, at +1 and 0, (+1/0) lies 0.75 eV inside the conduction band. The energy of so spread an electron depends on the cell. At its one k-point, the perfect crystal's lowest empty level lies 0.96 eV above the conduction-band bottom, and the electron gains up to 0.12 eV by exchange with itself.", "The remaining notes are on the crystal's structure and ground state.", "Another structure of this formula, one built by analogy in space group P-4m2, lies 5 meV per atom below the crystal.", "Without spin–orbit coupling, a narrow gap in r²SCAN of a compound of Sb, Te, Hg or Tl can be too wide as well as too narrow."]}, "run_times": {"this_property": ["Our DFT code, r²SCAN single point (8 atoms, 54 k-points): 9 s on 4 vCPUs (Intel Xeon).", "Our DFT code, HSE06 single point (8 atoms, 108 k-points): 96 s on 16 vCPUs (Intel Xeon).", "Our DFT code, r²SCAN single point with band energies (8 atoms, 108 k-points, bands at 4 k-points): 12 s on 4 vCPUs (Intel Xeon).", "Our DFT code, r²SCAN DFPT Γ-point phonons, permittivity and Born charges with their ground state (8 atoms, 128 k-points, further k-points of its own for the field's response): 47 s on 16 vCPUs (Intel Xeon).", "pydefect, finite-size charge corrections, 12 runs: 2 s each on 4 vCPUs, summing to 24 s.", "Its runs, timed or not, include those on the perfect crystal, and the semilocal search for the defect's structures."]}}